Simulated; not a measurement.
{"formula": "KTlZnF4", "space_group": "I4mm", "property": "relaxed structure and formation energy", "method": {"name": "r²SCAN", "program": "our DFT code", "known_error": "On oxides and halides in our tests, it missed measured formation enthalpies by 0.07 eV per atom and volumes by 1% on average. Its competing phases and elements may have used any of our builds. Put on one zero, their energies agreed within 0.13 meV per atom in nine of ten, but about one magnetic run in fifty ended in another state."}, "notes": ["A learned potential took the relaxation's first steps, and DFT finished it. No distortion of lower symmetry was looked for, except any that an order of spins or orbitals brings, so the crystal may be unstable against one.", "The values with spin–orbit coupling rest on a further run, with no atom moved. All the others leave it out. In our tests on six compounds, our DFT code and VASP differed by 0.01 eV per atom on average in the coupling's effect on the formation energy.", "The hull is built from a list of measured and predicted phases of these elements, in the same method. Most of those were relaxed by a learned potential and then loosely by DFT, which in a few left the potential's cell as it was.", "Without spin–orbit coupling, which lowers free atoms of Tl, Pb, Bi and Po, the cohesive energy is too high.", "A label such as F1 counts that element's sites, in the structure's order.", "The formation energy is relative to bcc K, hcp Tl, hcp Zn and F₂ molecules.", "Our list of phases has no other structure of this formula, so none was compared.", "Without spin–orbit coupling, the gap in r²SCAN of a halide of Tl or Pb is typically about 10% too narrow.", "With spin–orbit coupling a gap in r²SCAN is usually too narrow, so it needn't be nearer the real one than the gap without."], "values": {"formation_energy_eV_per_atom": -2.542, "energy_above_hull_meV_per_atom": 21, "cohesive_energy_eV_per_atom": 3.67, "band_gap_eV": 4.44, "gap_is_direct": true, "least_direct_gap_eV": 4.44, "density_g_per_cm3": 5.7, "volume_Å3_per_atom": 16.01, "magnetic_order": "none", "formation_energy_with_spin_orbit_eV_per_atom": -2.515, "band_gap_with_spin_orbit_eV": 4.19, "least_direct_gap_with_spin_orbit_eV": 4.19, "dimensions_of_bonding": 3, "is_polar": true, "nearest_neighbours_Å": {"Zn–F": 2.0, "Tl–F": 2.71, "K–F": 2.75}, "neighbours": {"K": "9 F (1 at 2.75, 4 at 2.80 and 4 at 2.89 Å)", "Tl": "9 F (1 at 2.71 and 8 at 2.89 Å)", "Zn": "6 F (1 at 2.00, 1 at 2.02 and 4 at 2.04 Å) [ZnF₆ octahedron]", "F1": "1 Zn at 2.00 Å, 1 Tl at 2.71 Å and 4 K at 2.89 Å", "F2": "1 Zn at 2.02 Å, 1 K at 2.75 Å and 4 Tl at 2.89 Å", "F3": "2 Zn at 2.04 Å (178° apart), 2 K at 2.80 Å and 2 Tl at 2.89 Å"}, "shortest_distances_of_other_pairs_Å": {"K–Zn": 3.48, "Tl–Zn": 3.52, "K–Tl": 3.95}, "lowest_mixture_of_other_formulas": [{"formula": "KZnF3", "space_group": "Pm-3m", "share_of_atoms": 0.714, "formation_energy_eV_per_atom": -2.836, "structure_is_from": "the Materials Project"}, {"formula": "TlF", "space_group": "Pbcm", "share_of_atoms": 0.286, "formation_energy_eV_per_atom": -1.882, "structure_is_from": "the Materials Project"}], "energy_above_that_mixture_meV_per_atom": 21}, "structure": {"cell": {"a": 4.083, "c": 13.443}, "sites": [["K", "2a", 0, 0, 0], ["Tl", "2a", 0, 0, 0.2941], ["Zn", "2a", 0, 0, 0.6449], ["F", "2a", 0, 0, 0.496], ["F", "2a", 0, 0, 0.7952], ["F", "4b", 0, 0.5, 0.1421]], "relaxed_in": "r²SCAN", "before_relaxation": {"source": "a calculated one from the Alexandria database", "space_group": "I4mm", "cell": {"a": 4.176, "c": 13.616}, "sites": [["K", "2a", 0, 0, 0], ["Tl", "2a", 0, 0, 0.2936], ["Zn", "2a", 0, 0, 0.6446], ["F", "2a", 0, 0, 0.4948], ["F", "2a", 0, 0, 0.7957], ["F", "4b", 0, 0.5, 0.1419]]}}, "notes_on_the_results": {"notes": ["Through its 9 F, Tl shares faces with 4 Tl and 4 Zn, and corners with 4 Tl and 1 Zn. Through its 6 F, Zn shares faces with 4 Tl, and corners with 1 Tl and 4 Zn (Zn–F–Zn 178°). That count leaves out K.", "No moments survive from a start with parallel spins.", "The band gap is direct, at the zone-boundary point k = (0.5, 0, 0.5). The valence bands are as high at a point near k = (0.49, 0, 0), to within 0.01 eV. Here k is in the reciprocal axes of the conventional cell."]}, "run_times": {"relaxation_and_ground_state": ["The learned potential PET-MAD, first guess at the structure, which DFT may not use (7 atoms): 16 s on 4 vCPUs (AMD EPYC).", "Our DFT code, r²SCAN single point, 2 runs (7 atoms): 5 s (75 k-points) and 6 s (100 k-points, spin-polarised) on 4 vCPUs (AMD EPYC).", "Our DFT code, r²SCAN relaxation, 2 runs (7 atoms): 9 s (100 k-points, 5 steps) and 9 s (400 k-points, 2 steps) on 4 vCPUs (AMD EPYC).", "Our DFT code, r²SCAN single point with band energies, 2 runs (7 atoms, 100 k-points): 5 s (bands at 12 k-points) and 13 s (bands at 61 k-points) on 4 vCPUs (AMD EPYC).", "Our DFT code, r²SCAN+SOC single point with band energies (7 atoms, 75 k-points, bands at 9 k-points): 9 s on 4 vCPUs (AMD EPYC).", "Our DFT code, r²SCAN+SOC single point with band energies (7 atoms, 75 k-points, with a search for the band edges over many further k-points): 15 s on 16 vCPUs (AMD EPYC).", "Together these used 8.8 vCPU-minutes."]}}